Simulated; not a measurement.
{"formula": "Sr3Ag11", "space_group": "Immm", "property": "relaxed structure and formation energy", "method": {"name": "r²SCAN", "program": "dft", "known_error": "On alloys and other crystals with few anions or none in our tests, it missed measured formation enthalpies by 0.05 eV per atom and volumes by 1.5% on average. Its competing phases and elements may have used any of our builds. Put on one zero, their energies agreed within 0.13 meV per atom in nine of ten, but about one magnetic run in fifty ended in another state."}, "notes": ["A learned potential took the relaxation's first steps, and DFT finished it. No distortion of lower symmetry was looked for, except any that an order of spins or orbitals brings, so the crystal may be unstable against one.", "The hull is built from a list of measured and predicted phases of these elements, in the same method. Most of those were relaxed by a learned potential and then loosely by DFT, which in a few left the potential's cell as it was.", "In our tests the cohesive energies of 22 transition metals missed by 0.4 eV per atom on average, and a compound carries its elements' errors in proportion.", "The states at the Fermi level are averaged over about 0.1 eV.", "A label such as Sr1 counts that element's sites, in the structure's order.", "The formation energy is relative to fcc Sr (ferromagnetic in r²SCAN, unlike the real metal; the moments lower that metal by about 8 meV per Sr atom) and fcc Ag.", "Our list of phases has no other structure of this formula, so none was compared."], "structure": {"cell": {"a": 4.66, "b": 9.881, "c": 13.8}, "sites": [["Sr", "2a", 0, 0, 0], ["Sr", "4i", 0, 0, 0.3071], ["Ag", "2d", 0.5, 0, 0.5], ["Ag", "4h", 0, 0.205, 0.5], ["Ag", "8l", 0, 0.2787, 0.1231], ["Ag", "8l", 0, 0.3575, 0.3252]], "relaxed_in": "r²SCAN", "before_relaxation": {"source": "a calculated one from the Open Quantum Materials Database", "space_group": "Immm", "cell": {"a": 4.635, "b": 10.036, "c": 13.617}, "sites": [["Sr", "2a", 0, 0, 0], ["Sr", "4i", 0, 0, 0.3064], ["Ag", "2d", 0.5, 0, 0.5], ["Ag", "4h", 0, 0.1986, 0.5], ["Ag", "8l", 0, 0.2784, 0.1245], ["Ag", "8l", 0, 0.3607, 0.3283]]}}, "values": {"formation_energy_eV_per_atom": -0.19, "energy_above_hull_meV_per_atom": 22, "cohesive_energy_eV_per_atom": 2.83, "band_gap_eV": 0.0, "states_at_fermi_level_per_eV_per_atom": 0.3, "unenhanced_sommerfeld_coefficient_mJ_per_K2_per_mol_of_atoms": 0.72, "density_g_per_cm3": 7.58, "volume_Å3_per_atom": 22.69, "magnetic_order": "none", "dimensions_of_bonding": 3, "is_polar": false, "nearest_neighbours_Å": {"Ag–Ag": 2.77, "Sr–Ag": 3.24}, "neighbours": {"Sr1": "16 Ag (4 at 3.24, 8 at 3.64 and 4 at 3.73 Å)", "Sr2": "16 Ag at 3.28 to 3.75 Å", "Ag1": "8 Ag (4 at 2.77 and 4 at 3.09 Å) and 4 Sr at 3.54 Å", "Ag2": "8 Ag (2 at 2.84, 4 at 2.89 and 2 at 3.09 Å) and 4 Sr (2 at 3.35 and 2 at 3.73 Å)", "Ag3": "6 Ag at 2.77 to 2.90 Å and 4 Sr (1 at 3.24, 2 at 3.34 and 1 at 3.75 Å) [1 more Ag at 3.40 Å]", "Ag4": "5 Ag at 2.78 to 2.90 Å and 5 Sr (2 at 3.28, 1 at 3.54 and 2 at 3.64 Å)"}, "lowest_mixture_of_other_formulas": [{"formula": "SrAg5", "space_group": "P6/mmm", "share_of_atoms": 0.714, "formation_energy_eV_per_atom": -0.181, "structure_is_from": "the Materials Project"}, {"formula": "SrAg2", "space_group": "Imma", "share_of_atoms": 0.286, "formation_energy_eV_per_atom": -0.287, "structure_is_from": "the Materials Project"}], "energy_above_that_mixture_meV_per_atom": 22}, "notes_on_the_results": {"notes": ["The relaxed crystal is itself among the listed phases, one from OQMD.", "No lower state came from starting with parallel spins."]}, "run_times": {"relaxation_and_ground_state": ["The learned potential PET-MAD, first guess at the structure, which DFT may not use (14 atoms): 12 s on 4 vCPUs (Intel Xeon).", "r²SCAN single point, 5 runs (14 atoms): from 13 s (135 k-points, light settings) to 52 s (135 k-points, spin-polarised, light settings) on 4 vCPUs, summing to 2.2 min.", "r²SCAN relaxation, 2 runs (14 atoms, 4 steps): 28 s (135 k-points) and 73 s (288 k-points) on 4 vCPUs (Intel Xeon).", "r²SCAN single point with band energies (14 atoms, 135 k-points, bands at 148 k-points): 2.5 min on 4 vCPUs (AMD EPYC 7R32).", "Together these used 27 vCPU-minutes."]}}